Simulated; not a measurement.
{"formula": "LiMgIn2Br5", "space_group": "Cmc2_1", "property": "relaxed structure and formation energy", "method": {"name": "r²SCAN+rVV10", "program": "dft"}, "notes": ["A learned potential took the relaxation's first steps, and DFT finished it. No distortion of lower symmetry was looked for, except any that an order of spins or orbitals brings, so the crystal may be unstable against one.", "The hull is built from a list of measured and predicted phases of these elements, in the same method. Most of those were relaxed by a learned potential and then loosely by DFT, which in a few left the potential's cell as it was.", "A label such as In1 counts that element's sites, in the structure's order.", "The formation energy is relative to bcc Li, hcp Mg, fcc In and solid Br₂.", "Our list of phases has no other structure of this formula, so none was compared.", "The gap of a halide in r²SCAN+rVV10 is typically 25 to 35% too narrow, by our tests."], "values": {"formation_energy_eV_per_atom": -1.251, "energy_above_hull_meV_per_atom": 35, "cohesive_energy_eV_per_atom": 3.04, "band_gap_eV": 1.92, "gap_is_direct": false, "least_direct_gap_eV": 2.3, "density_g_per_cm3": 4.25, "volume_Å3_per_atom": 28.66, "magnetic_order": "none", "dimensions_of_bonding": 3, "is_polar": true, "nearest_neighbours_Å": {"Li–Br": 2.45, "Mg–Br": 2.67, "In–Br": 3.11}, "neighbours": {"Li": "4 Br (1 at 2.45, 2 at 2.48 and 1 at 2.59 Å) [LiBr₄, with angles of 98, 101, 108 and 122°]", "Mg": "6 Br at 2.67 to 2.74 Å [MgBr₆ octahedron, angles 84 to 96°]", "In1": "7 Br at 3.11 to 3.48 Å [1 more Br at 3.86 Å]", "In2": "6 Br at 3.24 to 3.53 Å [2 more Br at 3.95 Å]", "Br1": "1 Li at 2.45 Å and 4 In (2 at 3.11 and 2 at 3.25 Å)", "Br2": "1 Mg at 2.67 Å and 4 In (2 at 3.24 and 2 at 3.31 Å)", "Br3": "1 Li at 2.59 Å, 2 Mg at 2.73 Å and 1 In at 3.48 Å", "Br4": "2 Mg at 2.70 Å (96° apart) and 3 In (1 at 3.29 and 2 at 3.42 Å)", "Br5": "2 Li at 2.48 Å (108° apart), 1 Mg at 2.74 Å and 1 In at 3.53 Å"}, "shortest_distances_of_other_pairs_Å": {"Li–Mg": 3.6}, "lowest_mixture_of_other_formulas": [{"formula": "InBr", "space_group": "Cmcm", "share_of_atoms": 0.444, "formation_energy_eV_per_atom": -0.741, "structure_is_from": "the Materials Project"}, {"formula": "Li2MgBr4", "space_group": "Cmmm", "share_of_atoms": 0.389, "formation_energy_eV_per_atom": -1.727, "structure_is_from": "the Materials Project"}, {"formula": "MgBr2", "space_group": "P-3m1", "share_of_atoms": 0.167, "formation_energy_eV_per_atom": -1.71, "structure_is_from": "the Materials Project"}], "energy_above_that_mixture_meV_per_atom": 35}, "structure": {"cell": {"a": 4.02, "b": 18.535, "c": 13.847}, "sites": [["Li", "4a", 0, 0.0575, 0], ["Mg", "4a", 0, 0.2921, 0.4224], ["In", "4a", 0, 0.3696, 0.1323], ["In", "4a", 0, 0.3955, 0.7702], ["Br", "4a", 0, 0.0039, 0.6568], ["Br", "4a", 0, 0.1488, 0.4438], ["Br", "4a", 0, 0.1911, 0.0539], ["Br", "4a", 0, 0.219, 0.7934], ["Br", "4a", 0, 0.4384, 0.3952]], "relaxed_in": "r²SCAN+rVV10", "before_relaxation": {"source": "a calculated one from the Alexandria database", "space_group": "Cmc2_1", "cell": {"a": 4.095, "b": 18.876, "c": 14.398}, "sites": [["Li", "4a", 0, 0.0639, 0], ["Mg", "4a", 0, 0.2896, 0.419], ["In", "4a", 0, 0.3721, 0.1315], ["In", "4a", 0, 0.3993, 0.7793], ["Br", "4a", 0, 0.0002, 0.6518], ["Br", "4a", 0, 0.1483, 0.4441], ["Br", "4a", 0, 0.1957, 0.0454], ["Br", "4a", 0, 0.2221, 0.7926], ["Br", "4a", 0, 0.4337, 0.3975]]}}, "notes_on_the_results": {"notes": ["Through its 4 Br, Li shares edges with 2 Mg, and corners with 2 Li (Li–Br–Li 108°) and 7 In. Through its 6 Br, Mg shares edges with 2 Li, 2 Mg and 5 In, and corners with 3 In. Through its 7 Br, In1 shares faces with 2 In, edges with 3 Mg and 2 In, and corners with 3 Li, 2 Mg and 6 In. Through its 6 Br, In2 shares edges with 2 Mg and 4 In, and corners with 4 Li, 1 Mg and 6 In (In–Br–In 114 to 159°).", "No moments survive from a start with parallel spins.", "The band gap is indirect, from the zone-boundary point k = (0, 1, 0) to a point near k = (0.48, 0.03, 0). The least direct gap lies at a point near k = (0.48, 0.03, 0). Here k is in the reciprocal axes of the conventional cell."], "on_the_method": {"known_error": "On compounds with a large volume per atom in our tests, it missed measured formation enthalpies by 0.06 eV per atom and volumes by 1.7% on average. Its competing phases and elements may have used any of our builds. Put on one zero, their energies agreed within 0.13 meV per atom in nine of ten, but about one magnetic run in fifty ended in another state."}}, "run_times": {"relaxation_and_ground_state": ["The learned potential PET-MAD, first guess at the structure, which DFT may not use (18 atoms): 11 s on 4 vCPUs (Intel Xeon).", "r²SCAN+rVV10 single point (18 atoms, 20 k-points, spin-polarised): 29 s on 4 vCPUs (Intel Xeon).", "r²SCAN+rVV10 relaxation, 2 runs (18 atoms): 7 s (80 k-points, 2 steps) and 49 s (20 k-points, 11 steps) on 16 vCPUs.", "r²SCAN+rVV10 single point with band energies, 4 runs (18 atoms, 20 k-points): from 6 s (bands at 28 k-points) to 22 s (bands at 54 k-points) on 16 vCPUs, summing to 57 s.", "Together these used 33 vCPU-minutes."]}}